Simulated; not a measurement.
{"formula": "Fe7Al12", "space_group": "P-1", "property": "surface energy and work function", "of": {"face": "(0 0 1)", "terminations": ["Al, with Al at 0.09 Å and Fe at 0.47 Å beneath it as cut", "Al, with Al at 0.10 Å and Fe at 1.02 Å beneath it as cut"]}, "method": {"name": "r²SCAN on a slab", "program": "dft", "known_error": "In our r²SCAN tests on four faces of Fe and Ni, work functions were 0.25 to 1.0 eV too low, and Fe's mean surface energy matched measurement; other magnets' are untested."}, "notes": ["The slab was started in the crystal's magnetic order, and no other was tried at the face.", "The surface stress is rough: in our test on one face of a metal, it went from 0.8 to 1.9 N/m with the mesh and the thickness.", "The moments are sizes, for each element's outermost atoms, however deep those lie. Each is within a sphere whose radius is about 0.4 of its atom's shortest bond, so a change in that bond at the face changes the value by that alone.", "The cut breaks 32.8 Al–Al (2.71 to 3.02 Å), 19.7 Fe–Al (2.47 to 2.58 Å) and 3.3 Fe–Fe (2.74 Å) bonds per nm², for the two new faces together.", "The slab's two sides differ, so its energy and stress are their means, and any pair of numbers is in the order of the terminations.", "The slab is bare and stoichiometric. A learned potential (PET-OMat) chose its cut and starting positions, from which r²SCAN relaxed it, with its middle held. A reconstruction may have been missed, and no other thickness was tried.", "The remaining notes are on the crystal's structure and ground state.", "r²SCAN puts the magnetic metals Cr, Fe and Co too low in energy beside many of their compounds, so one that has been made can seem unstable, most of all where that element is among its competing phases.", "r²SCAN can give a metal moments that are too large, or that the real one lacks, and can choose the wrong order."], "values": {"mean_surface_energy_J_per_m2": 1.83, "work_function_eV": [4.52, 4.42], "mean_tensile_surface_stress_averaged_over_directions_N_per_m": 1.4, "outer_atoms_move_out_from_slab_middle_A": [{"Al": 0.09}, {"Al": -0.04}], "moment_within_spheres_of_topmost_atoms_μB": [{"Fe": 2.38}, {"Fe": 2.49}], "their_moment_within_spheres_in_the_crystal_μB": [{"Fe": 2.02}, {"Fe": 2.4}]}, "structure": {"cell": {"a": 4.83, "b": 6.363, "c": 8.789, "alpha": 89.24, "beta": 73.76, "gamma": 83.15}, "sites": [["Fe", "1a", 0, 0, 0], ["Fe", "2i", 0.1058, 0.3411, 0.119], ["Fe", "2i", 0.2467, 0.5212, 0.5894], ["Fe", "2i", 0.4426, 0.8435, 0.4222], ["Al", "2i", 0.1187, 0.1875, 0.4759], ["Al", "2i", 0.1812, 0.295, 0.8249], ["Al", "2i", 0.2502, 0.8793, 0.7102], ["Al", "2i", 0.2882, 0.5462, 0.3013], ["Al", "2i", 0.3511, 0.9818, 0.1643], ["Al", "2i", 0.3445, 0.6609, 0.9653]], "relaxed_in": "r²SCAN", "starting_structure": "a calculated one from the Materials Project", "slab": {"atoms": 76, "thickness_A": 16.9, "surface_cell": {"a": 6.36, "b": 9.66, "gamma": 96.9}}}, "ground_state": {"method": "r²SCAN", "program": "dft", "energy_above_hull_meV_per_atom": 23, "magnetic_order": "antiferromagnetic"}, "notes_on_the_results": {"notes": ["Another cut of this face gives 1.86 J/m², as the mean of its two sides.", "The remaining notes are on the crystal's structure and ground state.", "Against the structure on which the magnetic orders were first compared, the lowest one's relaxation shifts atoms by up to 0.10 Å."]}, "run_times": {"this_property": ["The learned potential PET-OMat, first guess at the structure, which DFT may not use (38 atoms): 8 s on 4 vCPUs (AMD EPYC).", "The learned potential PET-OMat, screening and relaxations of candidate slabs, 4 runs: from 80 s (at most 96 atoms, 1 face) to 3.7 min (at most 179 atoms, 9 faces) on 16 vCPUs, summing to 8.4 min.", "r²SCAN relaxation in a fixed cell, 3 runs (76 atoms, spin-polarised, cell with vacuum, 6 steps): from 5.0 min (20 k-points) to 7.1 min (24 k-points) on 16 vCPUs (AMD EPYC), summing to 17 min.", "r²SCAN single point, 6 runs (spin-polarised): from 1.9 min (38 atoms, 432 k-points) to 8.1 min (76 atoms, 45 k-points, cell with vacuum) on 16 vCPUs (AMD EPYC), summing to 27 min.", "r²SCAN relaxation in a fixed cell, 2 runs (76 atoms, spin-polarised, cell with vacuum): 3.5 min (20 k-points, 6 steps) and 9.4 min (24 k-points, 9 steps) on 16 vCPUs (AMD EPYC).", "r²SCAN single point, 2 runs (76 atoms, spin-polarised, cell with vacuum): 5.1 min (42 k-points) and 6.5 min (54 k-points) on 16 vCPUs (AMD EPYC).", "Together these used 20 vCPU-hours.", "These runs were for 5 cuts of its faces together."]}}